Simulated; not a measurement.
{"formula": "BaRhZn4", "space_group": "Pmma", "property": "relaxed structure and formation energy", "method": {"name": "r²SCAN", "program": "dft", "known_error": "On alloys and other crystals with few anions or none in our tests, it missed measured formation enthalpies by 0.05 eV per atom and volumes by 1.5% on average. Its competing phases and elements may have used any of our builds. Put on one zero, their energies agreed within 0.13 meV per atom in nine of ten, but about one magnetic run in fifty ended in another state."}, "notes": ["The hull is built from a list of measured and predicted phases of these elements, in the same method. Most of those were relaxed by a learned potential and then loosely by DFT, which in a few left the potential's cell as it was.", "In our tests the cohesive energies of 22 transition metals missed by 0.4 eV per atom on average, and a compound carries its elements' errors in proportion.", "The states at the Fermi level are averaged over about 0.1 eV.", "A label such as Zn1 counts that element's sites, in the structure's order.", "The formation energy is relative to bcc Ba, fcc Rh and hcp Zn.", "Our list of phases has no other structure of this formula, so none was compared."], "caution": "Some of these results are doubtful; see the notes after them.", "structure": {"cell": {"a": 7.958, "b": 4.043, "c": 7.662}, "sites": [["Ba", "2e", 0.25, 0, 0.4112], ["Rh", "2e", 0.25, 0, 0.8113], ["Zn", "2a", 0, 0, 0], ["Zn", "2f", 0.25, 0.5, 0.0478], ["Zn", "4j", 0.0564, 0.5, 0.7665]], "relaxed_in": "r²SCAN", "before_relaxation": {"source": "a guess, made by putting other elements into a known structure and scaling its cell", "space_group": "Pmma", "cell": {"a": 8.16, "b": 4.141, "c": 7.245}, "sites": [["Ba", "2e", 0.25, 0, 0.4038], ["Rh", "2e", 0.25, 0, 0.7969], ["Zn", "2a", 0, 0, 0], ["Zn", "2f", 0.25, 0.5, 0.0371], ["Zn", "4j", 0.0629, 0.5, 0.7041]]}}, "values": {"formation_energy_eV_per_atom": -0.302, "energy_above_hull_meV_per_atom": 66, "cohesive_energy_eV_per_atom": 2.53, "band_gap_eV": 0.0, "states_at_fermi_level_per_eV_per_atom": 0.5, "unenhanced_sommerfeld_coefficient_mJ_per_K2_per_mol_of_atoms": 1.19, "density_g_per_cm3": 6.76, "volume_Å3_per_atom": 20.54, "magnetic_order": "none", "dimensions_of_bonding": 3, "is_polar": false, "nearest_neighbours_Å": {"Rh–Zn": 2.46, "Zn–Zn": 2.65, "Ba–Rh": 3.07}, "neighbours": {"Ba": "1 Rh at 3.07 Å and 12 Zn at 3.44 to 3.73 Å", "Rh": "8 Zn (2 at 2.46, 4 at 2.56 and 2 at 2.71 Å) and 1 Ba at 3.07 Å", "Zn1": "2 Rh at 2.46 Å (180° apart) and 8 Zn (4 at 2.74 and 4 at 2.86 Å)", "Zn2": "8 Zn (2 at 2.65, 2 at 2.82 and 4 at 2.86 Å), 2 Rh at 2.71 Å and 2 Ba at 3.44 Å [distorted cuboctahedron]", "Zn3": "2 Rh at 2.56 Å, 5 Zn at 2.65 to 3.08 Å and 4 Ba (2 at 3.45 and 2 at 3.72 Å) [1 more Zn at 3.69 Å]"}, "lowest_mixture_of_other_formulas": [{"formula": "BaRhZn3", "space_group": "Imma", "share_of_atoms": 0.648, "formation_energy_eV_per_atom": -0.397, "structure_is_from": "OQMD"}, {"formula": "BaZn5", "space_group": "Cmcm", "share_of_atoms": 0.222, "formation_energy_eV_per_atom": -0.26, "structure_is_from": "the Materials Project"}, {"formula": "Rh2Zn5", "space_group": "Pbam", "share_of_atoms": 0.13, "formation_energy_eV_per_atom": -0.411, "structure_is_by_analogy": true}], "energy_above_that_mixture_meV_per_atom": 66}, "notes_on_the_results": {"notes": ["DFT reaches this structure both by itself and after a learned potential has taken the relaxation's first steps. No distortion of lower symmetry was looked for, except any that an order of spins or orbitals brings, so the crystal may be unstable against one.", "The crystal's relaxation moved far from the starting structure.", "No lower state came from starting with parallel or opposed spins."]}, "run_times": {"relaxation_and_ground_state": ["The learned potential PET-MAD, first guess at the structure, which DFT may not use (12 atoms): 10 s on 4 vCPUs (AMD EPYC).", "r²SCAN single point, 7 runs (12 atoms): from 8 s (144 k-points, light settings) to 26 s (144 k-points, spin-polarised, light settings) on 4 vCPUs (AMD EPYC), summing to 2.1 min.", "r²SCAN single point, 5 runs: from 9 s to 16 s (both of those: 24 atoms, 72 k-points, spin-polarised, light settings) on 16 vCPUs (AMD EPYC), summing to 63 s.", "r²SCAN relaxation, 2 runs (12 atoms, 5 steps): 8 s (160 k-points) and 25 s (360 k-points) on 16 vCPUs (AMD EPYC).", "r²SCAN relaxation, 2 runs (12 atoms): 13 s (72 k-points, 3 steps) and 20 s (60 k-points, 6 steps) on 4 vCPUs (AMD EPYC).", "r²SCAN single point with band energies (12 atoms, 192 k-points, bands at 190 k-points): 10 s on 16 vCPUs (AMD EPYC).", "Together these used 39 vCPU-minutes."]}}